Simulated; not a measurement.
{"formula": "Ti2WZn", "space_group": "P4/mmm", "property": "orbital make-up of the electronic states", "method": {"name": "r²SCAN, with Löwdin's projections of the states", "program": "our DFT code", "known_error": "In our tests on 61 crystals, our DFT code and VASP agreed within 0.05 eV on a centre and 1 point on a share nine times in ten, but another choice of orbitals often changes a share by 10 to 60% of itself, and typically moves a centre by 0.1 eV, or by 0.3 for an early metal's d and 0.7 for a metal's p."}, "notes": ["Our DFT code projects the states on free atoms' orbitals, made orthogonal by Löwdin's method, and our own script averages over energy, so counts and shares are approximate.", "A shell's centre is the mean energy of the middle 80% of its filled states, over all its element's atoms, and its marks are the means around their 10% and 90% points. Its count includes its share of the bonds, so a formally empty shell has one too.", "In our tests against measurement (in arXiv:1505.05245 and arXiv:2007.11150), r²SCAN put the d states of Zn and Cd 1.6 to 3.2 eV too high.", "Energies are from the Fermi level, and states are counted down to −17 eV. A shell may have gaps between its marks, so its centre is a mean and needn't be a level. Weight in a distant band can pull a mark far out, and the centre too.", "Densities of states are of both spins, and are converged to about 5%, except beside narrow peaks and in dips. Those at the Fermi level are averaged over about 0.1 eV, so beside a steep edge they take in its tail.", "The rest of the states lies in shells that aren't named, such as most elements' outer s, or in no orbital, as between the atoms. Most metals' empty p shells aren't projected on, so their neighbours' counts and shares take in part of that weight.", "These states are calculated without spin–orbit coupling, which would split W 5d."], "structure": {"cell": {"a": 3.214, "c": 6.107}, "sites": [["Ti", "2g", 0, 0, 0.24], ["W", "1c", 0.5, 0.5, 0], ["Zn", "1d", 0.5, 0.5, 0.5]], "relaxed_in": "r²SCAN", "starting_structure": "a calculated one from the Alexandria database"}, "values": {"filled_shells": {"Ti 3d": {"electrons_per_atom": 3.0, "centre_eV": -1.48, "lower_mark_eV": -3.7, "upper_mark_eV": -0.3}, "W 5d": {"electrons_per_atom": 5.2, "centre_eV": -1.79, "lower_mark_eV": -3.5, "upper_mark_eV": -0.5}, "Zn 3d": {"electrons_per_atom": 9.9, "centre_eV": -7.07, "lower_mark_eV": -7.2, "upper_mark_eV": -6.9}}, "states_at_the_fermi_level_per_eV_per_atom": 0.83, "mean_states_per_eV_per_atom_in_ranges_from_the_fermi_level": {"−1.5 to 0 eV": 1.17, "−0.3 to 0 eV": 1.07, "0 to 0.3 eV": 0.73, "0 to 1.5 eV": 0.65}, "shares_at_the_fermi_level_percent": {"Ti 3d": 58, "W 5d": 17, "Zn 3d": 1, "the rest": 24}, "states_at_the_fermi_level_per_eV_per_atom_of_its_element": {"Ti 3d": 0.96, "W 5d": 0.57, "Zn 3d": 0.021}}, "ground_state": {"method": "r²SCAN", "program": "our DFT code", "energy_above_hull_meV_per_atom": 20, "magnetic_order": "none"}, "notes_on_the_results": {"notes": ["Within 1.5 eV of the Fermi level the density of states, per eV and atom and averaged over about 0.1 eV, is highest (1.64) at −1.20 eV. It stays above half of that from −1.68 to +0.03 eV, which reaches beyond those 1.5 eV. Within 1.5 eV of the Fermi level it is lowest (0.27) at +0.85 eV."]}, "run_times": {"this_property": ["Our DFT code, r²SCAN single point with density of states (4 atoms, 726 k-points, 4,400-point k-mesh for the density of states): 18 s on 4 vCPUs (AMD EPYC)."]}}